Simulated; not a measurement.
{"material": "amorphous SiO₂/largely crystalline HfO₂ with an oxide layer of 50% Al and 50% Ti, at 3.6×10¹⁴ cations/cm²", "family": "thinner and thicker dipole layers between amorphous silica and largely crystalline hafnia", "design": {"dopant": "Al", "codopant": "Ti", "share": 50, "cations": 4}, "added_cations_1e14_per_cm2": {"Al": 1.81, "Ti": 1.81}, "method": "Learned potentials made this structure. NEP89 quenched the two films, and PET-MAD relaxed them, and then, with every mass set to 25 u, melted the middle of the stack at 5000 K, held it at 3200 K for 4.5 ps, cooled it to 1400 K in 9 ps and then to 100 K, and relaxed it. r²SCAN at 500 eV (PAW, Γ point, dipole correction) then relaxed it for up to 12 steps, towards 0.12 eV/Å. Atoms tagged 0 stayed where the potentials put them, and those tagged 2 moved as one body. The undoped stacks' and crystalline oxides' values were calculated beforehand in the DFT code, with the same PAW files. A threshold shift is the vacuum step of a blank, which is the same stack with a layer of HfO₂, less this stack's. The blank's layer has as many cations as this one. What HSE06 adds to the blank is taken from a blank with eight. No cell was tested for whether bonds still join the silica to the hafnia.", "check_against_measurements": "At this dose the method failed its check. With La, Al and Y, mean shifts from the blank were 0.165 V off, where predicting no shift gives 0.166, though the three came out in the measured order. From the stack with no layer, which wasn't the check's zero, they were 0.05 V off. The measured values were interpolated or scaled from other doses, and the other elements and quantities are unchecked at this one. Measured with Al alone, in other stacks: +40 mV for each 10¹⁴/cm² (Suarez-Segovia et al., IEEE Electron Device Letters), and +0.12 V for 0.56 nm of its oxide (Zheng et al., IEEE Transactions on Electron Devices, 2022). Measured with Ti alone, in other stacks: about +0.25 V for 1 nm of its oxide (Maeng et al., Applied Physics Letters 96, 082905, 2010).", "limits": "There is no silicon channel, gate metal or fixed charge, and the layer was put at the interface by hand. The potentials have no explicit long-range electrostatics. PET-MAD's energies favour large dipoles more than r²SCAN's do, so it probably exaggerates differences between layers. The slab's free faces can set its gap. The melt's height is fixed by an assumed volume for each oxide, which the added thickness mostly repeats.", "note": "This is one small glass. Its step scatters from glass to glass by 0.6 to 1.2 V, depending on the layer, so only the mean of many is a prediction. A state's shares are as the DFT code divides it among the atoms, and another division would give other shares.", "zero_of_the_shifts": "The blank only adds HfO₂ to HfO₂, which should shift nothing, yet its vacuum step lies 0.21 ± 0.05 V from that of the stack with no layer, for an unknown cause. So the zero of these shifts is unsure by about that much, and those from the blank were mostly more negative than the measured ones.", "threshold_shift_of_all_cells_V": {"mean": 0.027, "standard_error": 0.071, "cells": 127, "mean_from_the_stack_with_no_layer": 0.244}, "r2SCAN": {"vacuum_step_hafnia_less_silica_eV": -1.803, "slab_gap_eV": 3.236, "highest_filled_state_shares": {"Si": 0.0, "O": 0.93, "Hf": 0.05, "Ti": 0.0, "Al": 0.01}, "lowest_empty_state_shares": {"Si": 0.01, "O": 0.21, "Hf": 0.06, "Ti": 0.72, "Al": 0.0}, "threshold_shift_V": 0.091, "largest_force_left_eV_per_angstrom": 0.103, "dopants": {"Al": {"effective_coordination_number": 4.69, "oxygen_bond_angstrom": 1.878, "share_of_its_oxygens_on_Si": 0.22, "share_of_its_oxygens_on_Hf": 0.89}, "Ti": {"effective_coordination_number": 4.21, "oxygen_bond_angstrom": 1.854, "share_of_its_oxygens_on_Si": 0.33, "share_of_its_oxygens_on_Hf": 0.78}}, "Si_O_Si_bridges": 43, "oxygens_on_one_Si": 10, "O_O_bonds": 0}, "structure_from_the_learned_potentials": {"cell_angstrom": [10.5, 10.5, 28.0], "elements": "Si O Si O O O O Si Si Si O Si Si O O O O O Si O O O Si Si O O Si O O Si Si O Si O O O O O Si O O Si O O O O O Si Si O O O O Si Si O O O O O O Si Si O O O O Si O Si O O O Hf Hf O Hf Hf O Hf Hf O O O O O O O O O Hf Hf Hf O O O O O O O Hf Hf Hf Hf O O O O Hf O O O Hf O O Hf O O O O O Hf O O O O O Hf O O O O Hf O Hf Hf Hf Hf O O O O O Hf O O Ti O O O O Al Al O Ti", "tags": "11111001000011011001110101010110000100111000010100101100000111001011101122211121121121111122211112121112121211111212221211212212111211111211122111111111111", "positions_angstrom": [[6.02, 6.676, 9.449], [0.509, 8.927, 18.45], [1.469, 3.774, 10.776], [2.856, 3.737, 11.642], [7.045, 0.664, 9.471], [4.228, 0.771, 6.082], [3.615, 0.023, 8.436], [10.04, 5.787, 10.056], [8.544, 1.323, 6.197], [1.654, 8.799, 6.702], [7.317, 7.693, 6.179], [6.32, 3.353, 6.234], [7.845, 6.695, 11.71], [6.702, 3.284, 10.112], [10.498, 6.438, 8.623], [6.674, 7.332, 10.77], [9.042, 4.506, 9.825], [3.289, 8.769, 6.533], [4.272, 9.977, 7.051], [2.516, 9.031, 15.513], [3.59, 1.296, 12.291], [7.644, 6.166, 15.201], [1.027, 1.058, 5.913], [6.14, 2.023, 9.272], [3.034, 5.487, 8.098], [4.751, 1.568, 10.011], [7.544, 6.204, 6.821], [10.161, 0.746, 12.797], [8.376, 9.32, 8.062], [3.676, 0.617, 10.827], [5.098, 3.419, 15.235], [3.107, 3.1, 7.208], [0.102, 6.146, 7.043], [7.594, 2.522, 5.649], [7.888, 10.376, 5.782], [7.606, 5.084, 11.896], [9.104, 5.886, 6.514], [1.35, 9.315, 8.243], [3.363, 2.77, 12.873], [9.594, 0.437, 10.178], [0.743, 5.216, 10.992], [2.081, 4.222, 7.743], [1.308, 1.248, 7.518], [0.946, 4.78, 6.736], [2.177, 1.953, 5.135], [0.558, 2.541, 11.207], [8.712, 1.345, 7.842], [7.981, 3.838, 10.888], [7.343, 9.203, 6.782], [6.665, 4.953, 6.241], [7.628, 8.915, 15.333], [1.139, 9.95, 5.655], [3.86, 9.53, 11.193], [3.74, 6.296, 9.298], [8.544, 0.18, 8.966], [5.803, 9.532, 7.174], [6.145, 2.661, 7.712], [0.892, 7.412, 6.393], [7.179, 6.339, 8.4], [5.487, 7.12, 16.72], [1.579, 3.654, 9.162], [9.843, 1.521, 11.433], [2.012, 0.276, 8.63], [4.918, 3.121, 5.397], [2.866, 6.875, 10.521], [10.025, 1.533, 5.553], [2.142, 0.752, 10.158], [7.03, 8.84, 13.758], [5.033, 5.427, 9.865], [3.613, 2.255, 5.908], [4.766, 7.505, 8.77], [8.581, 2.534, 11.634], [2.067, 9.635, 21.016], [9.073, 7.964, 22.147], [0.334, 5.527, 20.538], [2.187, 2.732, 13.976], [9.043, 2.62, 19.938], [1.4, 7.706, 14.495], [9.083, 4.538, 21.044], [9.298, 0.003, 14.36], [5.372, 7.88, 18.52], [7.324, 6.719, 22.274], [4.757, 3.163, 13.667], [7.381, 1.284, 19.812], [5.572, 1.572, 21.721], [7.834, 7.55, 13.079], [7.267, 6.455, 18.592], [10.053, 8.64, 14.575], [5.737, 1.318, 17.862], [5.474, 4.242, 17.988], [3.814, 0.236, 21.554], [7.316, 0.236, 21.565], [5.571, 7.972, 22.14], [0.598, 6.076, 18.495], [3.536, 3.678, 19.207], [3.764, 6.294, 18.671], [1.523, 4.206, 16.78], [3.826, 9.158, 22.857], [8.896, 9.912, 17.506], [9.074, 1.568, 21.737], [0.13, 0.356, 17.765], [1.426, 2.463, 15.715], [4.281, 8.067, 15.328], [3.834, 5.531, 20.537], [2.636, 6.706, 16.521], [2.073, 1.572, 21.719], [6.935, 9.07, 18.503], [2.062, 7.065, 20.34], [6.838, 5.383, 16.748], [3.749, 1.105, 19.629], [9.329, 2.042, 17.826], [5.076, 9.828, 16.364], [2.011, 2.634, 19.991], [5.584, 4.544, 21.034], [9.338, 7.178, 16.977], [0.313, 0.234, 21.564], [5.564, 7.064, 20.334], [3.824, 6.717, 22.277], [10.04, 3.065, 15.219], [0.319, 9.154, 22.865], [3.636, 9.032, 18.401], [6.994, 10.413, 16.87], [7.313, 9.157, 22.865], [3.295, 7.194, 13.706], [2.083, 4.542, 21.035], [0.324, 6.713, 22.284], [7.444, 3.736, 19.426], [7.339, 5.528, 20.536], [0.332, 3.605, 19.559], [3.944, 2.64, 16.194], [8.843, 4.579, 17.037], [5.573, 9.637, 21.005], [3.893, 0.532, 17.638], [0.131, 6.227, 15.178], [3.551, 4.76, 17.245], [8.833, 8.116, 18.536], [5.723, 2.712, 19.527], [2.07, 7.967, 22.145], [7.999, 1.119, 15.606], [1.444, 8.376, 12.546], [2.025, 1.379, 17.546], [9.077, 7.061, 20.339], [9.067, 9.631, 21.019], [2.032, 7.598, 18.286], [7.694, 10.152, 13.141], [9.263, 6.9, 10.944], [8.646, 2.864, 16.25], [0.36, 1.068, 19.719], [0.33, 0.662, 15.766], [6.7, 3.414, 15.698], [5.453, 8.629, 13.811], [10.483, 5.448, 16.842], [8.981, 7.285, 15.219], [4.745, 4.985, 15.604], [3.045, 8.041, 11.943]]}, "structure_after_r2SCAN": {"cell_angstrom": [10.5, 10.5, 28.0], "elements": "Si O Si O O O O Si Si Si O Si Si O O O O O Si O O O Si Si O O Si O O Si Si O Si O O O O O Si O O Si O O O O O Si Si O O O O Si Si O O O O O O Si Si O O O O Si O Si O O O Hf Hf O Hf Hf O Hf Hf O O O O O O O O O Hf Hf Hf O O O O O O O Hf Hf Hf Hf O O O O Hf O O O Hf O O Hf O O O O O Hf O O O O O Hf O O O O Hf O Hf Hf Hf Hf O O O O O Hf O O Ti O O O O Al Al O Ti", "tags": "11111001000011011001110101010110000100111000010100101100000111001011101122211121121121111122211112121112121211111212221211212212111211111211122111111111111", "positions_angstrom": [[6.006, 6.711, 9.423], [0.242, 9.167, 18.198], [1.426, 3.804, 10.721], [2.863, 3.771, 11.486], [7.046, 0.678, 9.474], [4.228, 0.771, 6.082], [3.615, 0.023, 8.436], [10.017, 5.81, 10.043], [8.544, 1.323, 6.197], [1.654, 8.799, 6.702], [7.317, 7.693, 6.179], [6.32, 3.353, 6.234], [7.825, 6.76, 11.656], [6.678, 3.314, 10.105], [10.498, 6.438, 8.623], [6.659, 7.4, 10.727], [9.012, 4.539, 9.802], [3.289, 8.769, 6.533], [4.272, 9.977, 7.051], [2.318, 9.258, 15.222], [3.513, 1.317, 12.264], [7.36, 6.306, 14.964], [1.027, 1.058, 5.913], [6.139, 2.035, 9.271], [3.034, 5.487, 8.098], [4.742, 1.592, 10.005], [7.544, 6.204, 6.821], [10.138, 0.793, 12.748], [8.376, 9.32, 8.062], [3.647, 0.652, 10.793], [4.9, 3.554, 15.085], [3.107, 3.1, 7.208], [0.102, 6.146, 7.043], [7.594, 2.522, 5.649], [7.888, 10.376, 5.782], [7.586, 5.152, 11.864], [9.104, 5.886, 6.514], [1.35, 9.315, 8.243], [3.297, 2.827, 12.745], [9.598, 0.459, 10.162], [0.705, 5.236, 10.991], [2.081, 4.222, 7.743], [1.308, 1.248, 7.518], [0.946, 4.78, 6.736], [2.177, 1.953, 5.135], [0.544, 2.571, 11.184], [8.712, 1.345, 7.842], [7.954, 3.885, 10.871], [7.343, 9.203, 6.782], [6.665, 4.953, 6.241], [7.414, 9.148, 15.102], [1.139, 9.95, 5.655], [3.8, 9.561, 11.123], [3.734, 6.314, 9.274], [8.544, 0.18, 8.966], [5.803, 9.532, 7.174], [6.145, 2.661, 7.712], [0.892, 7.412, 6.393], [7.179, 6.339, 8.4], [5.21, 7.319, 16.461], [1.496, 3.666, 9.119], [9.82, 1.564, 11.391], [2.012, 0.276, 8.63], [4.918, 3.121, 5.397], [2.781, 6.889, 10.427], [10.025, 1.533, 5.553], [2.119, 0.802, 10.134], [6.888, 9.029, 13.517], [5.024, 5.475, 9.883], [3.613, 2.255, 5.908], [4.751, 7.521, 8.735], [8.567, 2.587, 11.616], [1.804, 9.907, 20.736], [8.81, 8.236, 21.866], [0.071, 5.799, 20.258], [2.081, 2.901, 13.802], [8.78, 2.892, 19.666], [1.203, 7.843, 14.302], [8.819, 4.81, 20.764], [9.114, 0.133, 14.232], [5.114, 8.153, 18.238], [7.06, 6.991, 21.994], [4.684, 3.229, 13.52], [7.131, 1.538, 19.538], [5.308, 1.844, 21.441], [7.812, 7.699, 12.994], [7.021, 6.7, 18.34], [9.889, 8.801, 14.45], [5.525, 1.577, 17.624], [5.193, 4.513, 17.738], [3.551, 0.508, 21.273], [7.052, 0.508, 21.285], [5.307, 8.244, 21.86], [0.34, 6.341, 18.22], [3.273, 3.954, 18.944], [3.498, 6.572, 18.396], [1.287, 4.43, 16.53], [3.562, 9.43, 22.576], [8.675, 10.138, 17.205], [8.81, 1.84, 21.457], [-0.119, 0.602, 17.538], [1.17, 2.688, 15.468], [4.105, 8.348, 15.056], [3.57, 5.803, 20.257], [2.324, 6.946, 16.255], [1.809, 1.844, 21.439], [6.708, 9.299, 18.227], [1.799, 7.337, 20.06], [6.64, 5.591, 16.564], [3.513, 1.38, 19.343], [9.055, 2.263, 17.566], [4.867, 10.097, 16.106], [1.744, 2.893, 19.693], [5.321, 4.816, 20.754], [9.053, 7.358, 16.683], [0.049, 0.506, 21.284], [5.301, 7.336, 20.054], [3.56, 6.989, 21.997], [9.817, 3.282, 14.934], [0.056, 9.426, 22.585], [3.386, 9.287, 18.099], [6.769, 10.686, 16.646], [7.05, 9.429, 22.585], [3.138, 7.34, 13.535], [1.82, 4.814, 20.755], [0.061, 6.985, 22.003], [7.172, 3.998, 19.153], [7.075, 5.8, 20.256], [0.066, 3.872, 19.279], [3.761, 2.707, 16.011], [8.637, 4.778, 16.818], [5.309, 9.909, 20.724], [3.673, 0.878, 17.322], [-0.132, 6.357, 14.903], [3.277, 5.046, 16.995], [8.611, 8.343, 18.223], [5.457, 2.974, 19.296], [1.806, 8.239, 21.865], [7.778, 1.344, 15.345], [1.243, 8.43, 12.338], [1.748, 1.682, 17.354], [8.813, 7.333, 20.058], [8.804, 9.903, 20.739], [1.79, 7.882, 18.014], [7.587, 10.302, 12.872], [9.25, 6.944, 10.912], [8.419, 3.085, 15.974], [0.086, 1.341, 19.458], [0.128, 0.882, 15.562], [6.483, 3.61, 15.568], [5.319, 8.789, 13.533], [10.242, 5.664, 16.59], [8.737, 7.406, 14.894], [4.426, 5.1, 15.353], [2.876, 8.108, 11.793]]}, "run_times": ["melt and quench of 2 cells with the learned potential PET-MAD, 64 runs (155 atoms): 1,878 to 4,129 s each on 4 vCPUs (AMD EPYC, Intel Xeon).", "r²SCAN relaxation, 128 runs (155 atoms): 105 to 705 s each on 16 vCPUs (AMD EPYC, Intel Xeon).", "HSE06 single point, 4 runs (155 atoms): 358 to 824 s each on 16 vCPUs (AMD EPYC, Intel Xeon)."]}